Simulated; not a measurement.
{"formula": "LiGaO2", "space_group": "Pna2_1", "property": "the elastic constants, and the bulk, shear and Young's moduli, in HSE06", "method": {"name": "small strains in HSE06, starting from the crystal as relaxed in HSE06", "program": "dft", "run_in": "HSE06", "as_run": ["The DFT code strained the relaxed crystal in HSE06. Its stresses are corrected for a coarse k-mesh by runs of r²SCAN."], "in_general": "The crystal is relaxed in HSE06, with D3 dispersion if its ground state is in HSE06+D3 or has layers, chains or molecules, and strained slightly along each independent direction, in its magnetic order. Each cell's atoms are relaxed on a coarse k-mesh, and r²SCAN's change of stress on a fine one corrects for that, except in magnetic, correlated or nearly gapless insulators. The moduli are Hill's means at 0 K. The DFT code relaxes the crystal and each strained cell's atoms, and gives the stresses. Our own scripts combine them and fit the constants."}, "notes": ["The DFT code strained the relaxed crystal in HSE06. Its stresses are corrected for a coarse k-mesh by runs of r²SCAN."], "structure": {"cell": {"a": 5.406, "b": 6.359, "c": 5.017}, "sites": [["Li", "4a", 0.0823, 0.1244, 0], ["Ga", "4a", 0.0825, 0.6261, -0.0041], ["O", "4a", 0.0694, 0.6127, 0.6269], ["O", "4a", 0.0921, 0.1382, 0.6045]], "relaxed_in": "HSE06", "starting_structure": "a measured one from the Crystallography Open Database"}, "values": {"bulk_modulus_in_HSE06_in_GPa": 94, "shear_modulus_in_HSE06_in_GPa": 52, "Young's_modulus_in_HSE06_in_GPa": 132}, "notes_on_the_results": {"notes": ["Elastic constants in GPa (atoms relaxed under strains of about 1%, x along a and y in the plane of a and b): C₁₁ = 183, C₁₂ = 70.1, C₁₃ = 53.5, C₂₂ = 149, C₂₃ = 52.8, C₃₃ = 162, C₄₄ = 54.4, C₅₅ = 46.0, C₆₆ = 55.6.", "A polycrystal, by Hill's mean: bulk modulus 93.7 GPa, shear modulus 52.0 GPa, Young's modulus 132 GPa, Poisson's ratio 0.27.", "Held at the hybrid's lattice and not its own, and with its atoms relaxed, r²SCAN gives a bulk modulus of 93.0 GPa and a shear modulus of 50.5 GPa."]}, "run_times": {"this_calculation": ["r²SCAN relaxation in a fixed cell for the elastic constants, 7 runs (16 atoms, 120 k-points): from 12 s (4 steps) to 41 s (5 steps) on 16 vCPUs, summing to 2.9 min.", "HSE06 relaxation in a fixed cell for the elastic constants, 6 runs (16 atoms, 3×3×3 k-mesh): from 37 s (2 steps) to 3.3 min (3 steps) on 16 vCPUs (AMD EPYC), summing to 7.5 min.", "r²SCAN single point for the elastic constants, 12 runs (16 atoms): from 4 s (3×3×3 k-mesh) to 17 s (120 k-points) on 4 vCPUs (AMD EPYC), summing to 2.0 min.", "Together these used 2.9 vCPU-hours."]}}